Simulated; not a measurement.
{"formula": "BiCuPdTe3", "space_group": "P2_12_12_1", "property": "electric field gradients and quadrupole couplings", "method": {"name": "r²SCAN+rVV10", "program": "dft", "known_error": "In our tests on 74 crystals, 83 quadrupole couplings of various elements lay typically 10% from the measured ones, and within 25% four times in five, though small ones can be far off."}, "notes": ["The gradients are for atoms at rest. Vzz is the tensor's principal value of largest size. A coupling is the size of eQVzz/h, for the isotope's tabulated quadrupole moment Q (Stone, IAEA, INDC(NDS)-0833, 2021, and for Bi arXiv:2503.19488). A site's number counts its element's sites in the structure's order. The gradients are calculated with harder PAW data than usual, which can change the gradients at elements other than Bi by about a tenth.", "Spin–orbit coupling is left out, which can move the gradients at and beside Bi and Te. In our tests it moved some heavy elements' by next to nothing, and Bi's in Bi₂Se₃ by over half.", "The remaining notes are on the crystal's structure and ground state.", "The ground state's band edges weren't searched for again with spin–orbit coupling, so its gap with that may be too wide. The ground state's two gaps alone don't show whether spin–orbit coupling has inverted the bands.", "r²SCAN+rVV10 puts Cu's and Ag's filled d levels too high, so such a compound's gap is typically 0.6 to 1.1 eV too narrow, and can close.", "With spin–orbit coupling a gap in r²SCAN+rVV10 is usually too narrow, unless the bands are inverted, so it needn't be nearer the real one than the gap without."], "caution": "Some of these results are doubtful; see the notes after them.", "structure": {"cell": {"a": 5.265, "b": 8.481, "c": 14.437}, "sites": [["Bi", "4a", 0.1273, 0.1084, 0.141], ["Cu", "4a", 0.0365, 0.0989, 0.4429], ["Pd", "4a", 0.0011, 0.6425, 0.752], ["Te", "4a", 0.2286, 0.1541, 0.9114], ["Te", "4a", 0.2373, 0.64, 0.9144], ["Te", "4a", 0.2442, 0.6066, 0.2005]], "relaxed_in": "r²SCAN+rVV10", "starting_structure": "a calculated one from the Open Quantum Materials Database"}, "values": {"sites": {"Bi": {"Vzz_1e21_V_per_m2": 18.1, "asymmetry": 0.94, "Vzz_axis": "at 58° to its shortest bond (to Te)", "isotope": "209Bi", "quadrupole_coupling_size_MHz": 184, "highest_NQR_line_MHz": 28.4}, "Cu": {"Vzz_1e21_V_per_m2": 2.35, "asymmetry": 0.19, "isotope": "63Cu", "quadrupole_coupling_size_MHz": 12.5, "highest_NQR_line_MHz": 6.29}, "Pd": {"Vzz_1e21_V_per_m2": null}, "Te1": {"Vzz_1e21_V_per_m2": -31.1, "asymmetry": 0.33}, "Te2": {"Vzz_1e21_V_per_m2": -23.9, "asymmetry": 0.6}, "Te3": {"Vzz_1e21_V_per_m2": -9.77, "asymmetry": 0.87}}}, "ground_state": {"method": "r²SCAN+rVV10", "program": "dft", "energy_above_hull_meV_per_atom": 41, "magnetic_order": "none"}, "notes_on_the_results": {"notes": ["In 10²¹ V/m², Vzz comes out as +4.41 (asymmetry 0.13) at Pd. That isn't given as a value, since it's what is left of large parts that cancel, on which our codes have disagreed.", "By Löwdin's projections, Bi's p orbital along the axis of Vzz holds 0.87 electrons, and the two across it 0.92 each on average. These counts move charge from anions to cations, so they compare only between sites with like neighbours, and to about 0.03 electron. In our tests an imbalance of under 0.2 electron followed the gradient poorly.", "Where the asymmetry is near 1, Vzz's sign and axis say little."]}, "run_times": {"this_property": ["r²SCAN+rVV10 single point with electric field gradients (24 atoms, 60 k-points, 800 eV cutoff): 1.7 min on 16 vCPUs (Intel Xeon).", "r²SCAN+rVV10 single point (24 atoms, 60 k-points): 60 s on 16 vCPUs (Intel Xeon).", "Together these used 43 vCPU-minutes."]}}